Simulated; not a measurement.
{"formula": "BaSO4", "space_group": "Pnma", "property": "point defect", "of": {"defect": "O vacancy", "site": ["O", "8d", 0.0807, 0.0291, 0.8115]}, "method": {"name": "DD-RSH-CAM supercell at one k-point, with the atoms held where r²SCAN left them after a search in PBEsol, and corrected for its size", "program": "VASP 6.6.1, with our DFT code for the band gap and the permittivities, and pydefect 0.10.1 for the correction", "known_error": "Seven anion vacancies' levels were 0.2 eV from measured ones on average."}, "notes": ["A charge more negative than −2 would be unusual for this defect, and isn't counted.", "In our tests on nine oxides of Zn, Cd or main-group metals, DD-RSH-CAM's gap was always wider than the measured one, by 0.7 eV on average. So this gap may be too wide, and levels may lie nearer one edge or both than is given.", "The remaining notes are on the crystal's structure and ground state.", "The gap in r²SCAN is typically 20 to 30% too narrow, by our tests."], "caution": "Some of these results are doubtful; see the notes after them.", "structure": {"cell": {"a": 8.905, "b": 5.454, "c": 7.177}, "sites": [["Ba", "4c", 0.1845, 0.25, 0.1578], ["S", "4c", 0.0635, 0.25, 0.6906], ["O", "4c", 0.1851, 0.25, 0.5502], ["O", "4c", 0.4135, 0.25, 0.8941], ["O", "8d", 0.0807, 0.0291, 0.8115]], "relaxed_in": "r²SCAN", "starting_structure": "a measured one from the Crystallography Open Database"}, "values": {"host_band_gap_eV": 10.66, "stable_charges": [2, 0], "further_charges_may_be_stable": true, "transition_levels": [{"charges": "+2/0", "above_valence_band_eV": 4.1, "below_conduction_band_eV": 6.56}]}, "ground_state": {"method": "r²SCAN", "program": "our DFT code", "energy_above_hull_meV_per_atom": 0, "magnetic_order": "none"}, "notes_on_the_results": {"notes": ["Charges from +2 to −4 were calculated, in a supercell of 96 atoms whose images lie 11.4 Å apart. There, at one mean-value k-point, away from Γ, VASP relaxed 19 defect structures with PBEsol, and then, with r²SCAN, the best at each charge that the defect held. A relaxation stops, often at its first step in the second functional, once it is predicted to gain under 4 meV more in the first or 8 meV in the second, and that gain is counted. One that runs out of steps may have up to 50 meV left. The size correction (after Kumagai and Oba) uses a static permittivity of 8.5 to 16.0 by axis. Of three sites it is on the one that is lowest at a charge of +2, by 0.20 and 0.30 eV in PBEsol. Its other charges were started only there, and on another site its levels may differ.", "VASP then ran DD-RSH-CAM on eight of the defect's structures and on the perfect cell, with the atoms held. Those are the states that were stable in r²SCAN or might become so, and the hybrid hasn't tested any other charge. The valence-band top is the perfect cell's highest level, moved by r²SCAN's step from its k-point to the true top, and the gap of 10.7 eV is DD-RSH-CAM's by our DFT code. DD-RSH-CAM's share of exact exchange falls from 100% at short range to 37% at long range, which is the inverse of the crystal's electronic permittivity, and is half way between at 0.3 Å.", "The study in r²SCAN has these doubts. At a charge of +1 the electron is loosely trapped. In our tests such ones came out up to 1.1 eV deeper than in HSE06, so that charge's energy and levels aren't settled. At a charge of −2, but for the move of the conduction-band bottom to HSE06's, electrons are bound hardly more deeply than in the perfect crystal, if at all, and may lie on the host. So that charge isn't counted. At a charge of −4, but for the move of the conduction-band bottom to HSE06's, electrons are bound hardly more deeply than in the perfect crystal, if at all, and may lie on the host. So that charge isn't counted. Whether a charge more negative than 0 is stable isn't known, since that turns on an energy that this method can't give. The hybrid ran only on its structures, so a level beside a charge of −2 and −4 isn't settled here either.", "As the Fermi level rises through the gap, the defect's charge seems to go from +2 to 0, then −4. (+2/0) lies 4.10 eV above the valence-band top and 6.56 eV below the conduction-band bottom. It takes more than one electron at once (negative U), and there the charge +1 lies 0.14 eV higher. (0/−4) isn't settled, and came out 8.47 eV above the valence-band top and 2.19 eV below the conduction-band bottom. It takes more than one electron at once (negative U), and there the charge −1 lies 0.58 eV higher, −2 lies 0.33 eV higher and −3 lies 0.48 eV higher.", "Counting from the valence-band top, the study from r²SCAN's energies, in HSE06's gap of 8.1 eV, has (+2/+1) at 2.11 eV; (+1/0) at 2.22 eV; (0/−2) at 6.38 eV; (−2/−4) at 6.64 eV. That puts (+2/+1) 6.01 eV, (+1/0) 5.90 eV, (0/−2) 1.74 eV and (−2/−4) 1.48 eV below HSE06's conduction-band bottom. That study's energy at a charge of +1 isn't plain r²SCAN's, whose self-interaction tends to spread a carrier. The trapped electron's energy is taken from its orbital, as calculated in the same structure without that carrier. Not all of that study's levels are settled.", "At a charge of +2, one O atom nearby moves 1.0 Å towards the site, and then has 2 S at 1.64 to 1.70 Å, while one other O atom moves 0.8 Å towards the site. At a charge of 0, one O atom nearby moves 2.3 Å, into the empty site (so that the vacancy is then on that atom's site), and then has 1 S at 1.53 Å. At a charge of −4, one O atom nearby moves 1.4 Å, and then has 3 Ba at 2.46 to 2.49 Å and 4 O at 2.63 to 2.93 Å, while one other O atom moves 0.7 Å away from the site.", "At a charge of 0, DD-RSH-CAM leaves a force of 3.1 eV/Å, net of any in the perfect cell, on an atom, so that state might gain up to some tenths of an eV by relaxing. With self-interaction taken out, the study in r²SCAN traps an electron 6.01 eV from the conduction-band bottom, at a charge of +1. Methods can differ by half an eV or more on such a carrier, even on one structure.", "At a charge of −4 the defect has more electrons than its kind usually holds. The extra electrons may be trapped on the host's atoms beside it, and no run shows whether they would be lower if trapped far away.", "At a charge of 0 the vacancy has moved from the site that is named to a neighbouring one, which may be of another kind. Only the nearest neighbours are listed, so longer bonds may be left out.", "The remaining notes are on the crystal's structure and ground state.", "Learned potentials relaxed some other structures of this formula and put them higher, and DFT didn't calculate them, so one may still be lower."]}, "run_times": {"this_property": ["Our DFT code, r²SCAN DFPT permittivity and Born charges with their ground state (24 atoms, 36 k-points, further k-points of its own for the field's response): 17 s on 16 vCPUs (AMD EPYC).", "Our DFT code, RPA@r²SCAN dielectric matrix at one q-point with its ground state (24 atoms, 2 k-points, 1,454 empty bands, 150 eV screening cutoff): 45 s on 16 vCPUs (AMD EPYC).", "Our DFT code, DD-RSH-CAM single point (24 atoms, 16 k-points): 72 s on 16 vCPUs (AMD EPYC).", "Our DFT code, DD-RSH-CAM's screened stand-in single point with band energies (24 atoms, 16 k-points, bands at 2 k-points): 86 s on 16 vCPUs (AMD EPYC).", "Our DFT code, r²SCAN single point (24 atoms, 36 k-points): 12 s on 4 vCPUs (AMD EPYC).", "Our DFT code, HSE06 single point with band energies (24 atoms, 16 k-points, bands at 2 k-points): 74 s on 16 vCPUs (AMD EPYC).", "Our DFT code, r²SCAN single point with band energies (24 atoms, 64 k-points, bands at 4 k-points): 21 s on 4 vCPUs (AMD EPYC).", "Our DFT code, r²SCAN DFPT Γ-point phonons, permittivity and Born charges with their ground state (24 atoms, 36 k-points, further k-points of its own for the field's response): 50 s on 16 vCPUs (AMD EPYC).", "pydefect, finite-size charge corrections, 34 runs: 1 to 8 s each on 4 vCPUs (AMD EPYC), summing to 97 s.", "Its runs, timed or not, include those on the perfect crystal, and the semilocal search for the defect's structures."]}}